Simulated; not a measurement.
{"material": "GaN with In on 33.3% of the cation sites, as a (0001) film at -1% biaxial strain", "series": ["GaN with 16 X on cation sites, in a cell of 48 formula units, as a film at -1% strain: the element X changes", "GaN with n In on cation sites, in a cell of 48 formula units, as a film at -1% strain: the number n changes", "GaN with 16 In on cation sites, in a cell of 48 formula units, as a film: the strain changes"], "method": "Plane-wave PAW DFT in our DFT code, with static nuclei, in a neutral periodic cell of 48 formula units, Ga32In16N48. Structures were searched with the learned potential PET-MAD, which also proposed the steps, and relaxed on r²SCAN+rVV10's forces at the k-point (¼, ¼, ¼). Values in r²SCAN, PBEsol and LDA are each relaxed again in that functional, on its own lattice, and HSE06's are single points on the r²SCAN+rVV10 structures. Energies, gaps and charges are taken on four k-points that include Γ, after a search for lower electronic states, which also tries spin in the main method, and in the others if the gap is narrow. A gap is between the last filled and the first empty level there, a defect's included. The smooth cutoff is centred at 570 eV, or 510 eV in HSE06. The film is a bulk cell with no surfaces, whose plane is held at this strain from the same composition's stress-free wurtzite phase (positive is tensile). Its height is free. The cations are in one fixed quasi-random arrangement. Coordinations are Hoppe's effective ones, with their weighted bond lengths. The dopants' and vacancies' sites aren't searched again in the reversed state, so it can differ in energy. Uniform reversal is a climbing elastic band on which the columns of atoms along c are held in step. The atoms are otherwise free. A barrier is its top over the starting state. That top wasn't tested for a second unstable direction, so a lower way may lie beside it. The polarisation is half the charge that a reversal moves along c, by Berry phases. Those phases, and the images' and the reversed state's energies, are at (¼, ¼, ¼). The steepest slope is the field along c at which the band's own path would run downhill throughout. Nothing is relaxed in a field, so it only estimates the intrinsic coercive field. Real films switch by nuclei and moving walls, at lower fields. The free path holds no atoms, and its barrier depends on the cell's size. It was searched with PET-MAD, on which its way between the saddles rests. The other methods have only the saddle that is highest in the main one.", "known_errors": ["The checks against measurements give mean differences, for r²SCAN+rVV10 unless another method is named. Our marks were set beforehand. A value's is in brackets, and changes between compositions or stresses have to be within 50% of their size, with 80% going the right way.", "The polarisation, against the remanent one of AlScN, AlBN, AlYN, AlGdN, GaScN and ZnMgO films: 7% off on 15 values (mark 10%); the changes are 37% off; 6 of 6 go the right way. This met our marks.", "The steepest slope of a uniform reversal's energy against its polarisation, in stress-free cells, against alloy films' coercive fields: 4.0 times as large on 9 values (mark 50%). This missed our marks. In clamped AlScN it's 6 times. Films switch by nuclei and moving walls.", "That slope's relative changes, against those of coercive fields: the changes are 39% off; 12 of 14 go the right way. This met our marks.", "Barriers have no measured values. Other dopants weren't checked, nor the effects of vacancies.", "VASP's r²SCAN+rVV10 differs by 1% on 6 barriers (of 228 meV per formula unit on average).", "In undoped crystals, on 24 barriers (of 409 meV per formula unit on average), the differences from the RPA are 3% for r²SCAN+rVV10, 4% for r²SCAN, 8% for PBEsol, 4% for LDA and 2% for HSE06.", "The free path is searched twice, the second time harder, and the lower sound one is kept. ", "Our DFT code warns that the Berry phases' mesh is coarse, but 2×2×4 k-points changed 7 polarisations by 0.2% at most.", "Another quasi-random arrangement of the dopants changed 12 uniform barriers by 4% on average, and 19 meV per formula unit at most."], "starting_state": {"r²SCAN+rVV10": {"a_A": 3.262, "c_A": 5.382, "c_over_a": 1.65, "mean_u": 0.3745, "least_and_most_buckling_of_a_column_A": [0.54, 0.77], "volume_per_cation_site_A3": 24.8, "by_element": {"Ga": {"coordination": 4.0, "bond_A": 1.951, "bader_charge_e": 1.66}, "In": {"coordination": 4.0, "bond_A": 2.121, "bader_charge_e": 1.56}, "N": {"coordination": 3.8, "bond_A": 1.99, "bader_charge_e": -1.63}}, "mean_stress_in_the_plane_GPa": -3.8}, "gap_eV": {"r²SCAN+rVV10": 1.31, "HSE06": 2.14}}, "uniform_reversal": {"by the layered hexagonal structure": {"motion": "Each buckled layer flattens, and buckles the other way.", "barrier_meV_per_formula_unit": {"r²SCAN+rVV10": 568.7, "r²SCAN": 552.0, "PBEsol": 542.2, "LDA": 573.0, "HSE06": 563.3}, "polarisation_uC_per_cm2": {"r²SCAN+rVV10": 128.2, "r²SCAN": 127.4, "PBEsol": 128.0, "LDA": 130.8}, "steepest_slope_as_a_field_there_and_back_MV_per_cm": {"r²SCAN+rVV10": [45.1, 45.3], "r²SCAN": [44.1, 44.1], "PBEsol": [43.4, 43.4], "LDA": [46.3, 46.3]}, "reversed_state's_energy_meV_per_formula_unit": {"r²SCAN+rVV10": 0.2, "r²SCAN": 0.2, "PBEsol": 0.1, "LDA": 0.1}, "r²SCAN+rVV10": {"anions'_mean_travel_against_the_cations_A": 1.351, "effective_charge_of_an_anion_over_that_travel_e": -2.94, "images": {"charge_switched_uC_per_cm2": [0.0, 3.2, 15.3, 36.5, 64.1, 95.0, 127.6, 161.5, 193.2, 220.8, 241.9, 253.5, 256.4], "energy_meV_per_formula_unit": [0.0, 11.6, 71.2, 211.7, 392.0, 526.0, 570.1, 524.8, 389.1, 208.5, 68.1, 10.8, 0.2], "largest_force_left_eV_per_A": 0.06}}, "top": {"r²SCAN+rVV10": {"a_A": 3.262, "c_A": 5.436, "c_over_a": 1.666, "mean_u": 0.4989, "least_and_most_buckling_of_a_column_A": [0.0, 0.01], "volume_per_cation_site_A3": 25.05, "by_element": {"Ga": {"coordination": 3.1, "bond_A": 1.847, "bader_charge_e": 1.66}, "In": {"coordination": 3.5, "bond_A": 2.065, "bader_charge_e": 1.62}, "N": {"coordination": 2.9, "bond_A": 1.89, "bader_charge_e": -1.65}}, "mean_stress_in_the_plane_GPa": -18.9}, "gap_eV": {"r²SCAN+rVV10": 1.65, "HSE06": 2.47}}}}, "lowest_free_path_found": {"search": "PET-MAD relaxed 10 paths, towards 1 reversed state. The one that was kept, by its r²SCAN+rVV10 top, began as the route by the layered hexagonal structure, taken by single columns. It has 20 high summits in PET-MAD, of which r²SCAN+rVV10 refined 1.", "barrier_meV_per_formula_unit": {"r²SCAN+rVV10": 117.2, "r²SCAN": 107.8, "PBEsol": 108.6, "LDA": 117.7, "HSE06": 104.2}, "r²SCAN+rVV10": {"barrier_eV_per_cell": 5.63, "barrier_over_the_lowest_uniform_one": 0.21, "columns_at_the_top": {"under a fifth of the way": 14, "on their way": 1, "over four fifths of the way": 9}}, "top": {"r²SCAN+rVV10": {"a_A": 3.262, "c_A": 5.543, "c_over_a": 1.699, "mean_u": 0.4714, "least_and_most_buckling_of_a_column_A": [-0.81, 0.83], "volume_per_cation_site_A3": 25.54, "by_element": {"Ga": {"coordination": 3.9, "bond_A": 1.941, "bader_charge_e": 1.66}, "In": {"coordination": 4.0, "bond_A": 2.122, "bader_charge_e": 1.57}, "N": {"coordination": 3.7, "bond_A": 1.981, "bader_charge_e": -1.63}}, "mean_stress_in_the_plane_GPa": -4.8}, "gap_eV": {"r²SCAN+rVV10": 1.34, "HSE06": 2.15}}}, "changes": {"from": "GaN with In on 33.3% of the cation sites, as a (0001) film at 0% biaxial strain", "the barrier to uniform reversal by the layered hexagonal structure, in meV per formula unit": {"r²SCAN+rVV10": 48.8, "r²SCAN": 42.7, "PBEsol": 44.3, "LDA": 48.6, "HSE06": 43.3, "methods_agree_on_the_sign": "yes"}, "the barrier on the lowest free path found, in meV per formula unit": {"r²SCAN+rVV10": 7.6, "r²SCAN": 4.9, "PBEsol": 6.1, "LDA": 7.6, "HSE06": 3.0, "methods_agree_on_the_sign": "yes"}, "the polarisation that reverses by the layered hexagonal structure, in μC/cm²": {"r²SCAN+rVV10": 4.2, "r²SCAN": 4.1, "PBEsol": 4.1, "LDA": 4.3, "methods_agree_on_the_sign": "yes"}}, "r²SCAN+rVV10_structure_at_the_top_by_the_layered_hexagonal_structure": {"cell_A": [[9.787, 0.0, 0.0], [0.0, 11.301, 0.0], [0.0, 0.0, 10.871]], "fractional_positions": {"Ga": "0.0035 0.0180 0.9826; 0.1643 0.2491 0.9629; 0.0007 0.1605 0.2495; 0.9906 0.9985 0.4538; 0.1610 0.2513 0.4731; 0.9907 0.1674 0.6802; 0.1549 0.4143 0.7135; 0.0000 0.6781 0.2057; 0.1643 0.9243 0.2308; 0.9880 0.4987 0.4696; 0.9945 0.6650 0.7365; 0.1595 0.9208 0.7170; 0.3335 0.1650 0.2171; 0.4973 0.4039 0.2232; 0.5109 0.2454 0.4779; 0.3332 0.4990 0.9704; 0.4993 0.7371 0.9679; 0.5015 0.9266 0.2244; 0.5115 0.7520 0.4773; 0.5107 0.9126 0.7032; 0.8362 0.2485 0.9861; 0.6658 0.1626 0.2086; 0.6760 0.9997 0.4735; 0.8266 0.2475 0.4440; 0.6786 0.1638 0.7271; 0.8367 0.4128 0.7157; 0.6613 0.4994 0.9844; 0.8328 0.9234 0.2027; 0.6701 0.4988 0.4573; 0.8296 0.7491 0.4787; 0.6788 0.6692 0.7177; 0.8427 0.9217 0.7307", "In": "0.1614 0.4111 0.2264; 0.0005 0.4903 0.9660; 0.1651 0.7604 0.9750; 0.1530 0.7508 0.4695; 0.3356 0.9936 0.9593; 0.5011 0.2565 0.9613; 0.3372 0.0023 0.4728; 0.3295 0.1668 0.7135; 0.5102 0.4203 0.7138; 0.3361 0.6676 0.2379; 0.3339 0.4903 0.4735; 0.3322 0.6712 0.7075; 0.6642 0.9975 0.9572; 0.8329 0.4156 0.2200; 0.8291 0.7534 0.9617; 0.6680 0.6720 0.2295", "N": "0.9921 0.0008 0.2322; 0.1683 0.2312 0.2490; 0.9926 0.1644 0.4691; 0.1439 0.4140 0.4433; 0.0032 0.0059 0.7031; 0.1484 0.2559 0.6862; 0.9995 0.1779 0.9595; 0.1841 0.4062 0.9962; 0.9991 0.5198 0.1922; 0.1580 0.7578 0.2246; 0.9806 0.6559 0.5117; 0.1561 0.9266 0.4252; 0.9969 0.4951 0.7432; 0.1512 0.7601 0.7188; 0.0029 0.6637 0.9296; 0.1549 0.9330 0.0214; 0.3381 0.0036 0.2239; 0.4960 0.2444 0.1952; 0.3370 0.1844 0.4933; 0.5203 0.4063 0.4969; 0.3328 0.9821 0.7074; 0.5183 0.2405 0.7417; 0.3207 0.1697 0.9362; 0.4991 0.4353 0.9381; 0.3459 0.4898 0.2492; 0.4995 0.7723 0.2556; 0.3428 0.6742 0.4749; 0.5187 0.9167 0.5019; 0.3161 0.4905 0.6937; 0.5201 0.7469 0.6882; 0.3370 0.6599 0.9696; 0.5003 0.8916 0.9244; 0.6662 0.9974 0.2004; 0.8355 0.2357 0.2352; 0.6636 0.1589 0.4329; 0.8319 0.4129 0.4458; 0.6739 0.0018 0.7293; 0.8298 0.2519 0.6937; 0.6769 0.1704 0.0013; 0.8152 0.4088 0.9887; 0.6481 0.4924 0.2371; 0.8446 0.7632 0.2008; 0.6725 0.6646 0.4459; 0.8340 0.9123 0.4865; 0.6907 0.5106 0.7031; 0.8328 0.7569 0.7390; 0.6569 0.6598 0.9999; 0.8551 0.9305 0.9459"}}, "run_times": ["one route's r²SCAN+rVV10 relaxations and elastic bands in our DFT code, with starts and steps from PET-MAD (96 atoms): 1,266 s on 8 vCPUs (AMD EPYC).", "a search for paths with PET-MAD, and its r²SCAN+rVV10 saddles in our DFT code, 2 runs (96 atoms): 2,368 to 3,198 s each on 16 vCPUs (AMD EPYC, Intel Xeon).", "r²SCAN+rVV10 single points in our DFT code, with a search for lower electronic states and Bader charges (96 atoms): 307 s on 8 vCPUs (AMD EPYC).", "the phases, bands and saddle relaxed again in r²SCAN, in our DFT code, with steps from PET-MAD (96 atoms): 703 s on 8 vCPUs (Intel Xeon).", "r²SCAN single points in our DFT code, with a search for lower electronic states (96 atoms): 104 s on 8 vCPUs (Intel Xeon).", "the phases, bands and saddle relaxed again in PBEsol, in our DFT code, with steps from PET-MAD (96 atoms): 357 s on 8 vCPUs (AMD EPYC).", "PBEsol single points in our DFT code, with a search for lower electronic states (96 atoms): 72 s on 8 vCPUs (Intel Xeon).", "the phases, bands and saddle relaxed again in LDA, in our DFT code, with steps from PET-MAD (96 atoms): 1,508 s on 8 vCPUs (Intel Xeon).", "LDA single points in our DFT code, with a search for lower electronic states (96 atoms): 78 s on 8 vCPUs (AMD EPYC).", "HSE06 single points in our DFT code, with a search for lower electronic states (96 atoms): 2,378 s on 16 vCPUs (AMD EPYC).", "r²SCAN+rVV10 single points in our DFT code, with a search for lower electronic states and Berry phases (96 atoms): 259 s on 8 vCPUs (AMD EPYC).", "r²SCAN single points in our DFT code, with a search for lower electronic states and Berry phases (96 atoms): 272 s on 8 vCPUs (Intel Xeon).", "PBEsol single points in our DFT code, with a search for lower electronic states and Berry phases (96 atoms): 330 s on 8 vCPUs (Intel Xeon).", "LDA single points in our DFT code, with a search for lower electronic states and Berry phases (96 atoms): 184 s on 8 vCPUs (Intel Xeon)."]}